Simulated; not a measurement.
{"formula": "CoZr2S4", "space_group": "Cm", "property": "magnetic ground state among collinear orders", "method": {"name": "r²SCAN", "program": "dft", "known_error": "On insulators without a U in our tests, it told rightly whether a magnet has a net moment or is an antiferromagnet in 124 of 135, missed measured ordered moments by 0.4 μB on average, and gave an order to 9 of 22 that really have none. Its competing phases and elements may have used one too. Put on one zero, their energies agreed within 0.13 meV per atom in nine of ten, but about one magnetic run in fifty ended in another state."}, "notes": ["The moments are spins alone, and a site's is that within a sphere whose radius is about 0.4 of its atom's shortest bond.", "A label such as Zr1 counts that element's sites, in the structure's order.", "r²SCAN's large moments can open a gap in a chalcogenide or pnictide of Fe, Co or Ni that is really a metal, as FeSe is, though a real gap may also be over twice as wide.", "r²SCAN puts the magnetic metals Cr, Fe and Co too low in energy beside many of their compounds, so this crystal's energy above the hull may be too high."], "caution": "Some of these results are doubtful; see the notes after them.", "values": {"magnetic_order": "ferromagnetic", "kind_of_order_is_decided_in_this_method": false, "net_moment_μB_per_formula_unit": 1.0, "magnetisation_T": 0.086, "site_moments_μB": {"Co": [1.55, 0.98], "Zr1": -0.09, "Zr2": -0.1, "S3": 0.03}, "list_of_orders_from_another_structure_or_filling": [{"order": "spins opposed in none of the Co–Co pairs at 3.66 Å, all at 6.32 Å and none at 6.86 Å", "energy_meV_per_magnetic_atom": -11.2}, {"order": "spins opposed in none of the Co–Co pairs at 3.66 Å, all at 6.32 Å and half at 6.86 Å", "energy_meV_per_magnetic_atom": -9.4}, {"order": "spins opposed in none of the Co–Co pairs at 3.66 Å, all at 6.32 Å and all at 6.86 Å", "energy_meV_per_magnetic_atom": -8.0}, {"order": "spins opposed in none of the Co–Co pairs at 3.66 Å, half at 6.32 Å and none at 6.86 Å", "energy_meV_per_magnetic_atom": -6.0}, {"order": "parallel spins", "energy_meV_per_magnetic_atom": 0}, {"order": "spins opposed in all of the Co–Co pairs at 3.66 Å, none at 6.32 Å and half at 6.86 Å", "energy_meV_per_magnetic_atom": 89}]}, "structure": {"cell": {"a": 13.263, "b": 3.669, "c": 6.32, "beta": 117.77}, "sites": [["Co", "2a", 0, 0, 0], ["Zr", "2a", 0.1778, 0, 0.4995], ["Zr", "2a", 0.6751, 0, 0.0109], ["S", "2a", 0.0517, 0, 0.7096], ["S", "2a", 0.3036, 0, 0.2956], ["S", "2a", 0.5441, 0, 0.2108], ["S", "2a", 0.8033, 0, 0.7916]], "relaxed_in": "r²SCAN", "starting_structure": "a calculated one from the Materials Project"}, "ground_state": {"method": "r²SCAN", "program": "dft", "energy_above_hull_meV_per_atom": 43}, "notes_on_the_results": {"notes": ["By their coarse meshes of k-points, the list's energies can be several meV off.", "The runs in the list of orders had another structure, spin state or filling of the orbitals than the ground state, so their energies don't measure the coupling of its spins.", "The magnetic order is undecided, since an order that lay near or below parallel spins in rougher runs has no final run on this structure. The values are for the lowest that has one.", "This is the lowest state found from 15 collinear starts. The list's distances and energies, per Co, are from rougher runs with fewer k-points, on the structure to which parallel spins first relaxed. With the two compared states relaxed and with the full k-points, the best other state (spins opposed in half of the pairs at 3.66 Å, none at 6.32 Å and 1/4 at 6.86 Å) lies 5.7 meV per Co higher. The list leaves out further states, from −5.6 up.", "Parallel spins gain 33 meV per Co by a distortion that changes the crystal's symmetry, to which an opposed order led.", "A distortion to a lower symmetry strains the crystal by up to 0.3% and shifts atoms by up to 0.07 Å, which is averaged out in the structure that is given. Before that averaging, half of Co has 4 S at 2.17 to 2.30 Å and half has 4 S at 2.14 to 2.33 Å.", "Another order, which lay 11.2 meV per Co below parallel spins in the rougher runs, has no final run on this state's structure. So their lead may be smaller."]}}